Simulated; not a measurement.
{"formula": "Y2Ni16Zn", "space_group": "R3m", "property": "orbital make-up of the electronic states", "method": {"name": "r²SCAN, with Löwdin's projections of the states", "program": "our DFT code", "known_error": "In our tests on 61 crystals, our DFT code and VASP agreed within 0.05 eV on a centre and 1 point on a share nine times in ten, but another choice of orbitals often changes a share by 10 to 60% of itself, and typically moves a centre by 0.1 eV, or by 0.3 for an early metal's d and 0.7 for a metal's p."}, "notes": ["Our DFT code projects the states on free atoms' orbitals, made orthogonal by Löwdin's method, and our own script averages over energy, so counts and shares are approximate.", "A shell's centre is the mean energy of the middle 80% of its filled states, over all its element's atoms, and its marks are the means around their 10% and 90% points. Its count includes its share of the bonds, so a formally empty shell has one too.", "In our tests against measurement (in arXiv:1505.05245 and arXiv:2007.11150), r²SCAN put the d states of Zn and Cd 1.6 to 3.2 eV too high.", "Energies are from the Fermi level, and states are counted down to −12 eV, or −17 for Y 4d and Zn 3d. A shell may have gaps between its marks, so its centre is a mean and needn't be a level. Weight in a distant band can pull a mark far out, and the centre too.", "Densities of states are of both spins, and are converged to about 5%, except beside narrow peaks and in dips. Those at the Fermi level are averaged over about 0.1 eV, so beside a steep edge they take in its tail.", "The rest of the states lies in shells that aren't named, such as most elements' outer s, or in no orbital, as between the atoms. Most metals' empty p shells aren't projected on, so their neighbours' counts and shares take in part of that weight.", "The d shell of Y is wide enough to take in part of the neighbours' states, so its weight in the filled states and at the Fermi level can be too high.", "The remaining notes are on the crystal's structure and ground state.", "r²SCAN can give a metal moments that are too large, or that the real one lacks, and can choose the wrong order."], "structure": {"cell": {"a": 8.237, "c": 11.984}, "sites": [["Y", "3a", 0, 0, 0], ["Y", "3a", 0, 0, 0.3138], ["Ni", "3a", 0, 0, 0.5537], ["Ni", "9b", 0.1657, 0.8343, 0.488], ["Ni", "9b", 0.1671, 0.8329, 0.1431], ["Ni", "9b", 0.166, 0.834, 0.8332], ["Ni", "18c", -0.0001, 0.2948, 0.6543], ["Zn", "3a", 0, 0, 0.7499]], "relaxed_in": "r²SCAN", "starting_structure": "a calculated one from the Alexandria database"}, "values": {"filled_shells": {"Y 4d": {"electrons_per_atom": 2.3, "centre_eV": -2.88, "lower_mark_eV": -5.2, "upper_mark_eV": -0.9}, "Ni 3d": {"electrons_per_atom": 8.9, "centre_eV": -2.1, "lower_mark_eV": -3.9, "upper_mark_eV": -0.6}, "Zn 3d": {"electrons_per_atom": 10.0, "centre_eV": -7.48, "lower_mark_eV": -7.5, "upper_mark_eV": -7.0}}, "states_at_the_fermi_level_per_eV_per_atom": 1.08, "mean_states_per_eV_per_atom_in_ranges_from_the_fermi_level": {"−1.5 to 0 eV": 1.9, "−0.3 to 0 eV": 0.99, "0 to 0.3 eV": 0.91, "0 to 1.5 eV": 0.6}, "shares_at_the_fermi_level_percent": {"Ni 3d": 88, "Y 4d": 3, "the rest": 9}, "states_at_the_fermi_level_per_eV_per_atom_of_its_element": {"Y 4d": 0.27, "Ni 3d": 1.14, "Zn 3d": 0.012}}, "ground_state": {"method": "r²SCAN", "program": "our DFT code", "energy_above_hull_meV_per_atom": 17, "magnetic_order": "ferromagnetic"}, "notes_on_the_results": {"notes": ["Within 1.5 eV of the Fermi level the density of states, per eV and atom and averaged over about 0.1 eV, is highest (2.71) at −1.10 eV. Within 1.5 eV of the Fermi level it is lowest (0.39) at +0.90 eV."]}, "run_times": {"this_property": ["Our DFT code, r²SCAN single point with density of states (19 atoms, 6×6×6 k-mesh, 11×11×11 k-mesh for the density of states, spin-polarised): 3.2 min on 16 vCPUs (AMD EPYC)."]}}